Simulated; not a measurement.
{"formula": "Pd2Zn3", "space_group": "R-3m", "property": "optical response and colour of a metal", "method": {"name": "r²SCAN", "program": "dft", "known_error": "In our tests on 21 metals, its reflectance near 633 nm missed the measured one by 4 percentage points in the median, but by 19 to 28 in copper, TiN and AuAl₂, and in an earlier test by 38 in VN."}, "notes": ["The spectrum is that of independent particles, without local fields or spin–orbit coupling. The free electrons' damping isn't calculated, but taken as 0.1 eV. The transitions between bands are smeared by 0.1 eV, and their lifetimes, which would smooth peaks and dips, are left out.", "A reflectance is a flat surface's at normal incidence, and the colour is that of its mirror reflection in daylight. They and ε are means over polarisations. The film is free-standing and has that mean ε, and the sunlight is AM1.5G. The sphere is far smaller than the wavelength, and a value for a range is a mean over photon energy.", "The lowest plasmon is taken as the first energy at which ε₁ rises through zero with an ε₂ under 2, or under 5 if that zero is sharp. The strongest peak of energy loss can lie far higher. Over 8 eV ε₁ often grazes zero, so the plasmon can be many eV wide, and another zero could have counted. Its energy hasn't been tested against measurement."], "values": {"unscreened_plasma_energy_of_free_electrons_eV": 6.57, "least_unscreened_plasma_energy_over_polarisations_eV": 4.89, "polarisation_of_plasmon_and_onset": "across c", "lowest_plasmon_eV": 12.91, "interband_onset_eV": null, "reflectance_percent": {"450 nm": 50, "550 nm": 66, "633 nm": 70, "650 nm": 70}, "permittivity_at_633_nm": {"ε1": -11, "ε2": 14}, "interband_ε2": {"0.5 eV": 31, "0.75 eV": 41, "1 eV": 32, "1.25 eV": 25, "1.5 eV": 19, "2 eV": 13, "3 eV": 7.1, "5 eV": 7.3}, "plasmonic_quality_−ε1/ε2_at_633_nm": 0.77, "colour_CIELAB": {"L*": 85, "a*": -2, "b*": 14, "C*": 14}, "sunlight_absorbed_by_an_opaque_piece_percent": 32, "daylight_through_a_10_nm_film_percent": 34, "width_of_hyperbolic_range_eV": 0.0, "absorption_of_a_small_sphere_in_water_um2_per_um3": {"400 to 700 nm": 26, "700 to 1350 nm": 3.8}, "mean_interband_ε2_from_800_to_2500_nm": 31}, "structure": {"cell": {"a": 4.195, "c": 13.821}, "sites": [["Pd", "6c", 0, 0, 0.3977], ["Zn", "3a", 0, 0, 0], ["Zn", "6c", 0, 0, 0.2013]], "relaxed_in": "r²SCAN", "starting_structure": "a calculated one from the Alexandria database"}, "ground_state": {"method": "r²SCAN", "program": "dft", "energy_above_hull_meV_per_atom": 39, "magnetic_order": "none"}, "notes_on_the_results": {"notes": ["The free electrons' plasma energy is 6.57 eV (7.3 across c and 4.9 along c). The plasmon is given for light polarised across c, where the crystal conducts best. That polarisation's ε₁ first rises through zero at 3.84 eV, but with an ε₂ of 7.1 that is too damped to count as a plasmon. The lowest zero that is sharp, or has little loss, is the plasmon at 12.91 eV.", "Up to 8 eV, the mean ε₂ of the transitions between bands has local peaks of 43 at 0.7 eV and 8.6 at 4.2 eV. For light polarised across c, the ε₂ of the transitions between bands is already over 1 at 0.3 eV, the lowest energy that is looked at, so no onset is given. A clear window, in which it stays under 1 just above the plasmon, is looked for only where the plasmon lies under 5 eV.", "At 633 nm, by axis, ε is −15 + 10i across c and −1.9 + 21i along c. Depending on the polarisation, it reflects 77% across c and 56% along c, a contrast of 21 points.", "The absorption of a small sphere of it in water has no strong, clear peak between 0.5 and 5 eV, but rises to 69 μm² per μm³ by 5 eV. The sphere's plasmon needs ε₁ near −3.5 and a small ε₂.", "From 3.03 eV to 3.83 eV, ε₁ is negative for one polarisation and positive for another, and that is the widest of several such stretches. But to count as hyperbolic it has to be larger in size than ε₂ in both, and no such range is 0.05 eV wide. Within that stretch it comes nearest at 3.29 eV, where ε is −1.7 + 6.8i across c and 1.9 + 7.6i along c."]}, "run_times": {"this_property": ["r²SCAN single point with independent-particle optics (5 atoms, 1,024 k-points, 70 bands, k·p interpolation between the k-points): 47 s on 4 vCPUs (AMD EPYC)."]}}